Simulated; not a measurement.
{"formula": "Li8SiO6", "space_group": "P6_3cm", "property": "spin–orbit splittings at the band edges", "method": {"name": "r²SCAN with spin–orbit coupling", "program": "dft", "known_error": "In our tests on 11 semiconductors with no atom heavier than tellurium, r²SCAN's split-off energies were typically 5% under the measured ones (in Carrier and Wei, arXiv:cond-mat/0403409), while its gaps are usually too narrow, and its spin splittings have had only one test against measurement (Sakano et al., arXiv:1205.3005)."}, "notes": ["The bands, and so the gap, were made self-consistent with spin–orbit coupling, with no atom moved.", "The remaining notes are on the crystal's structure and ground state.", "The gap in r²SCAN is typically 20 to 30% too narrow, by our tests."], "values": {"r²SCAN_gap_without_the_coupling_eV": 5.4, "r²SCAN_gap_with_the_coupling_eV": 5.39, "valence_top_at": "Γ", "conduction_bottom_at": "Γ", "valence_spin_splitting_meV": 0, "valence_spin_splitting_coefficient_α_eV_Å": "under 0.05", "conduction_spin_splitting_meV": 0, "conduction_spin_splitting_coefficient_α_eV_Å": "under 0.05"}, "structure": {"cell": {"a": 5.389, "c": 10.572}, "sites": [["Li", "4b", "1/3", "2/3", 0], ["Li", "6c", 0.3087, 0, 0.1416], ["Li", "6c", 0.3931, 0, 0.7822], ["Si", "2a", 0, 0, 0.4122], ["O", "2a", 0, 0, 0.2545], ["O", "4b", "1/3", "2/3", 0.1921], ["O", "6c", 0.2887, 0, 0.9587]], "relaxed_in": "r²SCAN", "starting_structure": "a measured one from the Crystallography Open Database"}, "ground_state": {"method": "r²SCAN", "program": "dft", "energy_above_hull_meV_per_atom": 0, "magnetic_order": "none"}, "notes_on_the_results": {"notes": ["Without the coupling, neither edge is a threefold level that lies clear of the other bands, so no split-off energy is given.", "Spins at the valence edge: the band's two branches lie within 1 meV of each other. Near Γ they have no splitting that is linear in k, or one with a coefficient under 0.05 eV Å.", "Spins at the conduction edge: the band's two branches lie within 1 meV of each other. Near Γ they have no splitting that is linear in k, or one with a coefficient under 0.05 eV Å."]}, "run_times": {"this_property": ["r²SCAN+SOC single point with band energies (30 atoms, 75 k-points, with a search for the band edges over many further k-points): 45 s on 16 vCPUs (AMD EPYC)."]}}